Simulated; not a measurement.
{"formula": "Tb3Al2", "space_group": "P4_2/mnm", "property": "plasma frequency and Fermi velocity", "method": {"name": "r²SCAN", "program": "Our DFT code and BoltzTraP2 26.3.1", "known_error": "In our tests on 28 metals, its plasma frequencies missed the measured ones by 13% in the median and were mostly too high, most of all in the magnets Fe and FeSn, at 1.7 and 2.6 times the measured."}, "notes": ["BoltzTraP2 interpolated the bands from 1296 irreducible k-points. The sums over the Fermi surface are at 300 K, without spin–orbit coupling, averaged over magnetic domains. The plasma frequency is Drude's, unscreened. All electrons are taken to have one mean free path λ, which isn't calculated. Correlations that make electrons heavier are left out.", "These are the figures of the magnetic order that is given, and can change much with that order.", "The remaining notes are on the crystal's structure and ground state.", "Tb is calculated as trivalent, with its 4f electrons held in the core, so their moment and levels are left out. Its PAW file is pslibrary's, regenerated with an added f projector that was set by agreement with VASP."], "caution": "The crystal's structure or ground state is in some doubt; see the notes after the results.", "values": {"plasma_frequency_eV": 1.16, "rms_fermi_velocity_1e5_m_per_s": 1.43, "resistivity_times_mean_free_path_1e-16_ohm_m2": 57.2, "lowest_plasma_frequency_eV": 1.09, "highest_plasma_frequency_eV": 1.3, "resistivity_times_mean_free_path_along_best_axis_1e-16_ohm_m2": 49.8, "resistivity_times_mean_free_path_along_worst_axis_1e-16_ohm_m2": 61.7}, "structure": {"cell": {"a": 8.259, "c": 7.63}, "sites": [["Tb", "4d", 0, 0.5, 0.25], ["Tb", "4f", 0.1507, 0.1507, 0], ["Tb", "4g", 0.2975, 0.7025, 0], ["Al", "8j", 0.382, 0.382, 0.1936]], "relaxed_in": "r²SCAN", "starting_structure": "a calculated one from the Materials Project"}, "ground_state": {"method": "r²SCAN", "program": "our DFT code", "energy_above_hull_meV_per_atom": 18, "magnetic_order_without_4f_moments": "antiferromagnetic"}, "notes_on_the_results": {"notes": ["The plasma frequency is 1.09 eV in the ab plane and 1.30 along c, with a root mean square of 1.16. On their own k-mesh, these sums have 0.65 states per eV and atom at the Fermi level.", "The resistivity times λ is 61.7 × 10⁻¹⁶ Ω m² in the ab plane and 49.8 along c, with a harmonic mean of 57.2.", "The remaining notes are on the crystal's structure and ground state.", "Only some starts reach its moments, and DFT often gives such a metal moments that the real one lacks, so this one's may not be real."]}, "run_times": {"this_property": ["Our DFT code, r²SCAN single point with band energies, 10 runs (20 atoms, 180 k-points, spin-polarised): from 2.4 min (bands at 36 k-points) to 5.4 min (bands at 648 k-points) on 16 vCPUs (AMD EPYC), summing to 39 min.", "BoltzTraP2, band interpolation and Boltzmann transport, 5 runs (20 atoms): from 5 s (22 bands, 84 irreducible k-points) to 15 s (22 bands, 1,296 irreducible k-points) on 4 vCPUs (Intel Xeon), summing to 43 s.", "Together these used 10 vCPU-hours."]}}